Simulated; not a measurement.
{"title": "Ligand exchange on a hydrogen-ended face, on Si(100)-(2×1), with one H on each dimer atom: Pd(acac)₂ binds at Si–H and loses acac as Hacac", "sort": "ligand exchange on a hydrogen-ended face", "process": "Steps of this sort occur in a precursor's half-cycle of atomic layer deposition. These molecules and this surface are one of many combinations that were calculated for comparison, and need not be a working process.", "equation": "Si–H* + Pd(acac)₂ → Si–Pd(acac)* + Hacac", "notation": "A star marks what is bound to the surface. acac is acetylacetonato.", "surface": "Si(100)-(2×1), with one H on each dimer atom", "molecules": ["Pd(acac)₂, bis(acetylacetonato)palladium", "Hacac, acetylacetone (enol)"], "series": [{"series": "on several surfaces: Pd(acac)₂ binds at X–H and loses acac as Hacac", "what_changes": "the surface", "here": "Si(100)-(2×1), with one H on each dimer atom"}, {"series": "on Si(100)-(2×1), with one H on each dimer atom: M(acac)₂ binds at Si–H and loses acac as Hacac", "what_changes": "the central atom M", "here": "Pd"}, {"series": "on Si(100)-(2×1), with one H on each dimer atom: PdL₂ binds at Si–H and loses L as HL", "what_changes": "the ligand L", "here": "acac"}], "method": {"slab": "The slab was cut from the bulk crystal, with 7 atomic layers and an H-capped back. The lowest 2 layers and their H are held. The cell has r²SCAN+rVV10's own lattice constants. This is the flat monohydride, whereas a wafer that was last cleaned in HF is rougher and richer in H. For this record DFT relaxed all but the 32 held atoms of the slab's 80 (Si₅₆H₂₄), in a periodic cell of 10.87 by 10.87 Å at 90° (1.18 nm²) that is 30 Å high. Any DFT that went into making the slab beforehand, as for its lattice constants, was done in our DFT code, another plane-wave PAW code.", "dft": "Plane-wave PAW DFT in VASP 6.6.1, with a cutoff of 500 eV, a 2×2 mesh of k-points shifted from Γ by 0.5 and 0.5 of a step, Gaussian smearing of 0.01 eV and a dipole correction. Each gas is one molecule in a box, at the same cutoff. The PAW datasets are VASP's C_GW_new, H_GW, O_GW_new, Pd_sv_GW and Si, whose projectors are applied in real space on slabs. Structures were converged on r²SCAN+rVV10's own forces, to 0.03 eV/Å unless a doubt says otherwise, by our optimiser, in which a learned potential only chooses the next point. Each energy is then a single point from a fresh start, with its total moment held at a whole number. Where a closed shell on a slab had orbitals that polarise easily, or a narrow gap, a start with opposed moments was tried too, and a triplet if that won, if the gap was narrow or, in r²SCAN+rVV10, if one atom had filled and empty levels close together. A molecule with a small gap was tried at other total moments. Other methods began from r²SCAN+rVV10's moments, and on a slab kept an open shell's total. The lowest state is given, and that search can miss a lower one. The values in HSE06-D3(BJ), rev-vdW-DF2 and RPBE are such single points on r²SCAN+rVV10's structures, and not those methods' own minima or saddles. RPBE has no dispersion term, so can put a state that dispersion binds, as it does a large adsorbed molecule, far too high. Short launches in RPBE start each run, seed its spins, and print the charges of r²SCAN+rVV10's orbitals, which they then hold still. Their energies and forces, of which VASP can warn, aren't used.", "search": "Paths were searched with the potential PET-MAD (PET-MAD-S 1.6, learned from r²SCAN without spin), with D3(BJ) added. From 2 choices of reacting atoms it relaxed 250 poses with the bonds half made, tried to climb from 36 of them to saddles, and drove the bonds from 20 other starts, and found 45 paths, repeats included. A second learned potential made 152 further searches for saddles and relaxed 200 poses of the adsorbed gas. The path that is given began as the second potential's proposal. 5 of the lowest paths were then tried in DFT. The record gives one that runs downhill from the gas if there is one, and otherwise the lowest, preferring those without side reactions. Each saddle has a negative curvature in DFT, and was followed down on both sides. A lower path, or another reaction altogether, may exist. Any barrier between the gas and the path's start wasn't searched for in DFT.", "clusters": "A value “on a cluster” is the slab's in HSE06-D3(BJ), plus the named method's less HSE06-D3(BJ)'s on C10H24O4PdSi4, which is cut from each structure around the reacting atoms, with H on its 8 cut bonds. A gas is its own cluster. Those runs are PySCF's, all-electron and scalar-relativistic (X2C), with density fitting and no counterpoise correction. The functionals are in x2c-TZVPPall with added diffuse functions, and the VV10 and rVV10 terms are evaluated on densities that were converged without them. Whatever the cluster leaves out, such as most of a molecule's binding by dispersion, stays the hybrid's. As a test of the cut, the change from r²SCAN+rVV10 to HSE06-D3(BJ) in the reaction energy differs by 0.10 eV between cluster and slab, or 22% of that value. In six other cases, ωB97M-V's values on a cluster lay a mean 0.07 eV (6%) from its values on the whole slab in our DFT code, mostly binding more, and 0.19 eV (25%) for one adsorption.", "zero_point_terms": "They are harmonic, from the vibrations of 13 atoms at and around the reacting bonds, with all the others held. Each is for r²SCAN+rVV10's own states, and needn't suit a method whose value is between others. None is given for a value whose free molecule isn't wholly among those atoms. DFT's are from central differences of 0.03 Å, which soften the turning of an X–H, so that a free H₂'s or HF's reads up to about 200i cm⁻¹. "}, "known_errors": ["This sort of step hasn't been checked against measurements. Where 17 of our saddles' energies from the gas were set against experiments, mostly for small molecules on silicon and metals, r²SCAN+rVV10 was off by 0.38 eV on average (70% of their mean size), and too low in 16. On the same structures the error was 0.30 eV (55%) in rev-vdW-DF2, 0.28 eV (51%) in RPBE. These checks, and any counts of repeated searches, are from calculations in our DFT code, another code. On our DFT code's structures for 81 cases, VASP's barriers and energies differed from that code's by a mean 0.016 eV in r²SCAN+rVV10 (1.4% of their mean size), by 0.009 eV or less in HSE06-D3(BJ) and RPBE (under 1%), and by 0.031 eV in rev-vdW-DF2 (3%). In the 38 quickest of 64 cases that were repeated whole, r²SCAN+rVV10's values differed by a median 0.013 eV (1%). But three of those searches ended with another path or site, and had values up to fourfold, or 1.5 eV, apart.", "In 97 random steps of this kind, searched with one potential, a second search with twice the tries found a path more than 0.1 eV lower, or one with no barrier, in 16, where barriers averaged 0.9 eV. Three slower ones hadn't ended, and neither search can find a mechanism that wasn't among its routes.", "In our DFT code, a finer k-mesh moved barriers and reaction energies by under 0.01 eV on average (under 1%), and by 0.17 eV at most.", "Energies are electronic ones, extrapolated to no smearing, with no zero-point, thermal or entropy terms and no spin–orbit coupling. They hold for this slab and coverage, and the slab's size wasn't varied for this case."], "doubts": ["Some of these results are doubtful; see the notes after them."], "reacting_bonds": {"site_and_mechanism": "at a SiH bonded to three Si, with that group's own hydrogen", "bonds_to_form": ["H79–O98", "Pd81–Si55"], "bonds_to_break": ["Si55–H79"], "bonds_free_to_break_or_stay": ["Pd81–O98", "Pd81–O102"]}, "outcome": "One saddle was found on the path. The path's largest rise is from the path's end to the products apart.", "values": [{"quantity": "barrier, for a later part of the step", "definition": "The energy of the saddle less that of the adsorbed complex. The path itself starts 0.30 eV above the latter, and no barrier between those two was calculated.", "eV": {"r²SCAN+rVV10": 0.74, "HSE06-D3(BJ)": 0.86, "rev-vdW-DF2": 0.73, "RPBE": 1.05, "ωB97M-V on a cluster": 0.99}, "agreement": "The slab's 3 methods with dispersion span 0.13 eV, or 18% of r²SCAN+rVV10's value.", "zero_point_term_to_add_eV": {"r²SCAN+rVV10": -0.07}}, {"quantity": "saddle's energy from the gas, for a later part of the step", "definition": "The energy of the saddle less that of the reactants apart. It's negative where the saddle lies below the gas's level.", "eV": {"r²SCAN+rVV10": 0.01, "HSE06-D3(BJ)": -0.06, "rev-vdW-DF2": -0.02, "RPBE": 1.51, "ωB97M-V on a cluster": 0.11}, "agreement": "The slab's 3 methods with dispersion lie on both sides of zero, and span 0.07 eV."}, {"quantity": "reverse barrier, for a part of the step", "definition": "The energy of the saddle less that of the path's end.", "eV": {"r²SCAN+rVV10": 0.89, "HSE06-D3(BJ)": 1.06, "rev-vdW-DF2": 0.88, "RPBE": 1.13, "ωB97M-V on a cluster": 1.13}, "agreement": "The slab's 3 methods with dispersion span 0.18 eV, or 20% of r²SCAN+rVV10's value.", "zero_point_term_to_add_eV": {"r²SCAN+rVV10": -0.17}}, {"quantity": "largest rise", "definition": "Each method's own largest rise from one state to a later one, between the reactants and the products, among the states that it calculated. In r²SCAN+rVV10 it's from the path's end to the products apart.", "eV": {"r²SCAN+rVV10": 1.32, "HSE06-D3(BJ)": 1.23, "rev-vdW-DF2": 1.22, "RPBE": 1.51, "ωB97M-V on a cluster": 1.27}, "agreement": "The slab's 3 methods with dispersion span 0.10 eV, or 8% of r²SCAN+rVV10's value."}, {"quantity": "adsorption energy", "definition": "The energy of the adsorbed complex less that of the reactants apart. It's negative where the gas binds, before it reacts. Only places near the reacting sites were searched.", "eV": {"r²SCAN+rVV10": -0.73, "HSE06-D3(BJ)": -0.92, "rev-vdW-DF2": -0.75, "RPBE": 0.45, "ωB97M-V on a cluster": -0.88}, "agreement": "The slab's 3 methods with dispersion agree on the sign, and span 0.19 eV, or 26% of r²SCAN+rVV10's value. RPBE, without dispersion, has the opposite sign to r²SCAN+rVV10."}, {"quantity": "reaction energy", "definition": "The energy of the products apart less that of the reactants apart. It's negative where the step releases energy. The surface after was relaxed from this path's end, and may not be in its lowest form.", "eV": {"r²SCAN+rVV10": 0.43, "HSE06-D3(BJ)": 0.11, "rev-vdW-DF2": 0.32, "RPBE": 0.49, "ωB97M-V on a cluster": 0.25}, "agreement": "The slab's 3 methods with dispersion agree on the sign, and span 0.32 eV, or 74% of r²SCAN+rVV10's value. RPBE, without dispersion, has the same sign as r²SCAN+rVV10."}, {"quantity": "reaction energy to the lowest product found", "definition": "The same equation's energy, to the lowest product of a separate search over sites and conformers, which a learned potential proposed and DFT relaxed. No path to that product was calculated. This case's series take this value. Its route or site, before it relaxed: at a SiH bonded to three Si, with that group's own hydrogen. In it Si55 is bonded to Pd81, Si42, Si54 and Si47; Pd81 is bonded to O98, O102, Si55 and Si47.", "eV": {"r²SCAN+rVV10": -0.24, "HSE06-D3(BJ)": -0.55, "rev-vdW-DF2": -0.32, "RPBE": 0.14}, "agreement": "The slab's 3 methods with dispersion agree on the sign, and span 0.31 eV, or 129% of r²SCAN+rVV10's value. RPBE, without dispersion, has the opposite sign to r²SCAN+rVV10."}, {"quantity": "reaction energy before anything leaves", "definition": "The energy of the path's end less that of the reactants apart.", "eV": {"r²SCAN+rVV10": -0.89, "HSE06-D3(BJ)": -1.12, "rev-vdW-DF2": -0.9, "RPBE": 0.38, "ωB97M-V on a cluster": -1.02}, "agreement": "The slab's 3 methods with dispersion agree on the sign, and span 0.23 eV, or 26% of r²SCAN+rVV10's value. RPBE, without dispersion, has the opposite sign to r²SCAN+rVV10."}, {"quantity": "desorption energy of what leaves", "definition": "The energy of the products apart less that of the path's end. It includes the surface's relaxation afterwards, and no barrier to it was searched for.", "eV": {"r²SCAN+rVV10": 1.32, "HSE06-D3(BJ)": 1.23, "rev-vdW-DF2": 1.22, "RPBE": 0.1, "ωB97M-V on a cluster": 1.27}, "agreement": "The slab's 3 methods with dispersion agree on the sign, and span 0.10 eV, or 8% of r²SCAN+rVV10's value. RPBE, without dispersion, has the same sign as r²SCAN+rVV10."}], "notes": ["Where two minima follow each other on the path, the saddle between them wasn't located. They can differ in conformation or in bonding.", "No rate is given, since the barrier or the vibrations that were calculated don't support one.", "HSE06-D3(BJ)'s exact exchange is on VASP's coarser grid (PRECFOCK = Fast). "], "states": {"about": "All of these are r²SCAN+rVV10's, unless a key names another method. An atom's number is its place in the cell, and a bonded neighbour is any atom within about 1.3 times the sum of the covalent radii, which at a saddle can be a mere contact. Energies count from the surface before the step, with any arriving gas far away. An imaginary wavenumber is from DFT's curvature along a direction that the optimiser's model gave, so its size is roughly a lower limit. Stiff vibrations are the harmonic ones above 1300 cm⁻¹, of the atoms around the reacting bonds alone. A slab's gap and edges are those of the whole thin slab at its k-points, surface states and underside included, so they aren't the material's own. Those points omit Γ, so they can overstate even the slab's gap, and serve only to compare states. Where a molecule has no bound empty level, its LUMO is a state of its box. The dipole is the whole cell's, and is positive where its positive end is on top. Bader's charges are left out where their basins were doubtful, and on a slab with covalent bonds between like atoms, where their signs can mislead. Hirshfeld's are on another scale, and are usually several times smaller. ", "in_order": [{"state": "the surface before the step", "is": "a minimum", "lengths_Å": {"Si55–H79": 1.49}, "stiff_vibrations_per_cm": [2152, 2159], "bonded_neighbours_Å": {"Si55": "H79 1.49, Si47 2.35, Si42 2.36, Si54 2.41", "H79": "Si55 1.49"}, "hirshfeld_charges_e": {"Si55": 0.07, "H79": -0.07}, "gap_eV": {"r²SCAN+rVV10": 1.69, "HSE06-D3(BJ)": 2.12}, "band_edges_from_the_vacuum_eV": {"r²SCAN+rVV10": {"highest_filled": -5.26, "lowest_empty": -3.56}, "HSE06-D3(BJ)": {"highest_filled": -5.5, "lowest_empty": -3.38}}, "dipole_e_Å": 0.04}, {"state": "the arriving gas", "is": "a molecule of PdC₁₀H₁₄O₄", "lengths_Å": {"Pd81–O98": 1.98, "Pd81–O102": 1.98}, "stiff_vibrations_per_cm": [1433, 1542], "bonded_neighbours_Å": {"Pd81": "O84 1.98, O102 1.98, O88 1.98, O98 1.98", "O98": "C97 1.27, Pd81 1.98", "O102": "C100 1.27, Pd81 1.98"}, "hirshfeld_charges_e": {"O98": -0.23, "O102": -0.23}, "homo_lumo_gap_eV": {"r²SCAN+rVV10": 2.99, "HSE06-D3(BJ)": 4.24}}, {"state": "the adsorbed complex", "is": "a minimum off the path, the lowest that was found with the gas whole, which may lie at another site", "energy_eV": -0.73, "lengths_Å": {"Pd81–O98": 1.98, "Pd81–O102": 1.98, "C83–H79": 2.67, "C85–H79": 2.68}, "stiff_vibrations_per_cm": [1433, 1539, 2177, 2207], "bonded_neighbours_Å": {"H79": "Si55 1.49", "Pd81": "O84 1.98, O88 1.98, O102 1.98, O98 1.98", "C83": "O84 1.27, C85 1.40, C82 1.50", "C85": "H92 1.08, C86 1.40, C83 1.40", "O98": "C97 1.27, Pd81 1.98", "O102": "C100 1.27, Pd81 1.98"}, "hirshfeld_charges_e": {"H79": -0.08, "C83": 0.12, "C85": -0.13, "O98": -0.21, "O102": -0.21}, "gap_eV": {"r²SCAN+rVV10": 1.69, "HSE06-D3(BJ)": 2.12}, "dipole_e_Å": 0.23}, {"state": "the path's start", "is": "a minimum", "energy_eV": -0.43, "lengths_Å": {"H79–O98": 2.81, "Pd81–Si55": 2.34, "Si55–H79": 2.5, "Pd81–O98": 2.19, "Pd81–O102": 2.01}, "other_bonds_since_the_reactants": "H79–Pd81 formed"}, {"state": "intermediate 1", "is": "a minimum", "energy_eV": -0.01, "lengths_Å": {"H79–O98": 1.98, "Pd81–Si55": 2.37, "Si55–H79": 1.77, "Pd81–O98": 3.01, "Pd81–O102": 2.01}, "other_bonds_since_the_reactants": "H79–Pd81 formed"}, {"state": "the saddle", "is": "a saddle", "energy_eV": 0.01, "lengths_Å": {"H79–O98": 1.68, "Pd81–Si55": 2.34, "Si55–H79": 1.93, "Pd81–O98": 2.96, "Pd81–O102": 2.02}, "angles_deg": {"Si55–H79–O98": 145, "Pd81–O98–H79": 25, "H79–Si55–Pd81": 43, "O98–Pd81–Si55": 80, "O102–Pd81–Si55": 93}, "imaginary_wavenumber_per_cm": 347, "stiff_vibrations_per_cm": [1361, 1547, 1742, 2180], "bonded_neighbours_Å": {"Si55": "Pd81 2.34, Si42 2.36, Si47 2.36, Si54 2.42", "H79": "Pd81 1.60", "Pd81": "H79 1.60, O84 2.01, O102 2.02, O88 2.08, Si55 2.34", "O98": "C97 1.25", "O102": "C100 1.30, Pd81 2.02"}, "hirshfeld_charges_e": {"Si55": 0.02, "H79": -0.03, "O98": -0.21, "O102": -0.22}, "gap_eV": {"r²SCAN+rVV10": 1.5, "HSE06-D3(BJ)": 2.05}, "dipole_e_Å": 0.66}, {"state": "the path's end", "is": "a minimum", "energy_eV": -0.89, "lengths_Å": {"H79–O98": 1.0, "Pd81–Si55": 2.32, "Si55–H79": 4.6, "Pd81–O98": 4.07, "Pd81–O102": 2.05}, "stiff_vibrations_per_cm": [1351, 1498, 1531, 2176, 3067], "bonded_neighbours_Å": {"Si55": "Pd81 2.32, Si42 2.37, Si47 2.39, Si54 2.43", "H79": "O98 1.00", "Pd81": "O84 2.01, O102 2.05, O88 2.13, Si55 2.32", "O98": "H79 1.00, C97 1.31", "O102": "C100 1.28, Pd81 2.05"}, "hirshfeld_charges_e": {"Si55": -0.05, "H79": 0.12, "O98": -0.13, "O102": -0.17}, "gap_eV": {"r²SCAN+rVV10": 1.51, "HSE06-D3(BJ)": 2.05}, "dipole_e_Å": 0.86}, {"state": "the surface after the step", "is": "a minimum", "lengths_Å": {"Pd81–Si55": 2.25}, "stiff_vibrations_per_cm": [2157], "bonded_neighbours_Å": {"Si55": "Pd81 2.25, Si42 2.35, Si47 2.35, Si54 2.41", "Pd81": "O84 2.01, O88 2.11, Si55 2.25"}, "hirshfeld_charges_e": {"Si55": -0.05}, "gap_eV": {"r²SCAN+rVV10": 1.13, "HSE06-D3(BJ)": 1.73}, "band_edges_from_the_vacuum_eV": {"r²SCAN+rVV10": {"highest_filled": -4.68, "lowest_empty": -3.55}, "HSE06-D3(BJ)": {"highest_filled": -4.98, "lowest_empty": -3.26}}, "dipole_e_Å": 0.4}, {"state": "the leaving gas", "is": "a molecule of C₅H₈O₂", "lengths_Å": {"H79–O98": 1.03}, "stiff_vibrations_per_cm": [1336, 1552, 1630, 2601], "bonded_neighbours_Å": {"H79": "O98 1.03", "O98": "H79 1.03, C97 1.32", "O102": "C100 1.25"}, "hirshfeld_charges_e": {"H79": 0.11, "O98": -0.17, "O102": -0.23}, "homo_lumo_gap_eV": {"r²SCAN+rVV10": 4.07, "HSE06-D3(BJ)": 4.95}}]}, "structures": {"about": "Positions in Å of the reacting groups and the atoms that hold them, with the vacuum along +z. The slab is periodic in its plane, so two bonded atoms may be printed a cell apart. The minima and saddles are r²SCAN+rVV10's.", "the path's start": "Si42 6.88 9.46 13.73; Si47 9.60 12.17 13.75; Si54 10.36 8.67 14.96; Si55 8.65 10.40 14.98; H79 6.79 11.21 16.44; Pd81 8.11 10.99 17.18; C82 7.36 7.24 18.90; C83 8.16 8.42 18.45; O84 7.58 9.10 17.52; C85 9.40 8.67 19.05; C86 10.27 9.74 18.79; C87 11.66 9.70 19.37; O88 10.01 10.76 18.09; H89 7.00 6.67 18.03; H90 7.92 6.58 19.56; H91 6.47 7.61 19.42; H92 9.74 7.92 19.75; H93 11.78 8.91 20.12; H94 11.90 10.67 19.81; H95 12.37 9.53 18.56; C96 7.07 12.54 21.20; C97 7.59 12.42 19.79; O98 7.34 11.34 19.19; C99 8.30 13.52 19.25; C100 8.76 13.69 17.95; C101 9.56 14.94 17.67; O102 8.63 12.92 16.93; H103 5.99 12.72 21.16; H104 7.22 11.59 21.72; H105 7.54 13.35 21.75; H106 8.49 14.34 19.92; H107 10.57 14.79 18.06; H108 9.13 15.80 18.18; H109 9.64 15.13 16.60", "the saddle": "Si42 6.87 9.43 13.74; Si47 9.58 12.16 13.76; Si54 10.42 8.62 14.89; Si55 8.70 10.31 14.95; H79 7.41 10.61 16.36; Pd81 8.74 10.77 17.24; C82 9.55 6.85 18.71; C83 9.63 8.34 18.59; O84 8.84 8.81 17.69; C85 10.51 9.05 19.41; C86 10.65 10.45 19.48; C87 11.66 11.03 20.44; O88 10.00 11.30 18.81; H89 9.96 6.40 17.79; H90 10.11 6.47 19.57; H91 8.51 6.54 18.77; H92 11.12 8.46 20.08; H93 12.12 10.27 21.07; H94 11.17 11.78 21.06; H95 12.43 11.54 19.86; C96 4.35 11.33 18.56; C97 5.64 11.64 17.83; O98 5.84 11.07 16.73; C99 6.47 12.64 18.43; C100 7.66 13.19 17.95; C101 8.23 14.41 18.61; O102 8.38 12.74 16.98; H103 3.59 12.06 18.25; H104 4.00 10.34 18.28; H105 4.47 11.41 19.64; H106 6.07 13.10 19.32; H107 9.12 14.11 19.16; H108 7.52 14.90 19.28; H109 8.54 15.10 17.83", "the path's end": "Si42 6.91 9.44 13.75; Si47 9.56 12.13 13.81; Si54 10.42 8.65 14.93; Si55 8.66 10.32 15.09; H79 5.27 11.88 17.78; Pd81 7.90 10.29 17.28; C82 9.76 6.65 18.49; C83 8.86 7.85 18.56; O84 8.74 8.48 17.45; C85 8.29 8.18 19.79; C86 7.49 9.30 20.09; C87 6.91 9.43 21.48; O88 7.19 10.23 19.29; H89 10.80 7.00 18.49; H90 9.62 5.98 19.33; H91 9.60 6.12 17.55; H92 8.49 7.50 20.61; H93 7.27 8.66 22.16; H94 5.82 9.38 21.41; H95 7.16 10.42 21.87; C96 3.86 14.17 19.49; C97 4.91 13.40 18.79; O98 4.49 12.28 18.27; C99 6.22 13.83 18.66; C100 7.19 13.08 17.96; C101 8.62 13.49 17.94; O102 6.83 12.04 17.32; H103 3.15 14.55 18.74; H104 3.30 13.52 20.16; H105 4.27 15.02 20.04; H106 6.51 14.77 19.13; H107 9.24 12.68 18.34; H108 8.79 14.41 18.49; H109 8.92 13.62 16.89"}, "notes_on_the_results": {"doubts": ["Intermediate 1 lies 0.43 eV above the path's start. No path up to it was converged, so a higher saddle may lie there.", "At the path's start Si55–H79 parted already. No saddle was located for that, and one may lie higher.", "In the saddle the molecule comes within 2.5 Å of its periodic image, so the values are those of a crowded layer.", "This path's product lies 0.7 eV above the lowest that was found in r²SCAN+rVV10, so the rise to it is this path's alone, and the step's may be far lower."]}, "run_times": ["search for the step's paths with the learned potential PET-MAD and D3(BJ) (109 atoms): 8,110 s on 16 vCPUs (AMD EPYC).", "first guesses at the step's saddles with the learned potential PET-MAD and D3(BJ) (109 atoms): 781 s on 16 vCPUs (AMD EPYC).", "searches for saddles and their ends with a learned potential, and not DFT, 3 runs (109 atoms): 28 to 260 s each on one shared H100.", "relaxations with a learned potential, and not DFT, 2 runs (94 to 109 atoms): 32 to 35 s each on one shared H100.", "checks of the proposed structures with the learned potential PET-MAD and D3(BJ), 2 runs (109 atoms): 93 to 677 s each on 8 vCPUs (AMD EPYC).", "search for the lowest product with the learned potential PET-MAD and D3(BJ) (109 atoms): 409 s on 16 vCPUs (Intel Xeon).", "single points of a molecule or a capped cluster in HSE06-D3(BJ), ωB97M-V, r²SCAN+rVV10, in a triple-zeta basis, in PySCF, 2 runs (14 to 15 atoms): 55 to 80 s each on 8 vCPUs (AMD EPYC).", "single points of a molecule or a capped cluster in HSE06-D3(BJ), ωB97M-V, r²SCAN+rVV10, in a triple-zeta basis, in PySCF, 2 runs (28 to 29 atoms): 339 to 349 s each on 16 vCPUs (AMD EPYC, Intel Xeon).", "single points of a molecule or a capped cluster in HSE06-D3(BJ), ωB97M-V, r²SCAN+rVV10, in a triple-zeta basis, in PySCF, 3 runs (43 atoms): 383 to 567 s each on 32 vCPUs (AMD EPYC, Intel Xeon)."]}